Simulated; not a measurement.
{"subject": "Diffusion of S along the Σ5 (210)[001] symmetric tilt boundary of W (bcc)", "series": ["Solutes and the host's own atoms diffusing along the Σ5 (210)[001] symmetric tilt boundary of W (bcc), in which the moving element changes", "Diffusion of S along grain boundaries of W (bcc), in which the boundary changes", "Diffusion of S along the Σ5 (210)[001] symmetric tilt boundary of metals, in which the host changes"], "method": "Plane-wave PAW r²SCAN, at a cutoff of 330 eV, with no spin–orbit coupling, zero-point energy, tunnelling or entropy. The periodic cell has 146 sites and one defect, 7.1 Å from its images. Its size is fixed, as are the atoms at its second boundary, 13.2 Å away. The perfect crystal's cell has 128 sites, and meshes that are about as dense. A learned potential proposed the defect's forms and the hops between them, some of several atoms at once, within about 4.5 Å of the boundary. An optimiser of ours then relaxed on r²SCAN's forces the forms that might be lowest, and the forms and saddles of the lowest routes, aiming at 0.03 eV/Å, on 4 k-points and with a Gaussian smearing of 0.25 eV. Those runs had no spin. It passed by those of the host's hops that the potential, corrected by the case's DFT results, put about 0.3 eV or more under their route's top. For some lesser hop it found only a path that stays under the route's top, and no saddle. Hops in which atoms pass from site to site in a ring round the cell were left out. Each relaxed hop was traced from end to end, in steps that move no atom by more than about 1 Å, so a short one may have no points but its ends and its top. No frequencies were calculated. Each energy is a single point on 24 k-points, with a search for lower electronic states, extrapolated from a smearing of 0.15 eV. There the program solves a few k-points and interpolates to the rest, and the search's trials take a coarser mesh. The other methods are such single points on r²SCAN's deciding structures, on 24 k-points, scaled to their own volume of W: PBEsol (330 eV, lengths × 0.9952) and RPBE (330 eV, lengths × 1.0091). Lengths, charges and moments are r²SCAN's. A route is a chain of hops that carries S on without end, at least partly along the named direction, and its migration barrier is its highest point over that defect's lowest form. A guest and its vacancy or extra atom travel together, within about half the cell's width, so routes on which they part are left out. Each activation energy counts from the lowest state in its own cell, so where the boundary binds the mover it can have a higher one than the crystal and still carry more. An activation energy adds the cost of forming that defect from the lowest state of S in the same cell, with the host's atoms taken from or given to the perfect crystal.", "known_errors": "In random cases without a gap, a second search, twice as hard and on another potential, changed the easiest direction's value by 0.03 eV on average (2% of the mean value), and by over 0.1 eV in 4 of 32, and the other direction's by 0.02 eV on average (1% of the mean value), and by over 0.1 eV in 3 of 32. In tests, mostly of metals' grain boundaries, a new search in a cell of about twice the area changed the easiest direction's value by 0.15 eV on average (8% of the mean value), and by over 0.1 eV in 7 of 12, and the other direction's by 0.13 eV on average (6% of the mean value), and by over 0.1 eV in 3 of 11. One ordered boundary or interface at 0 K isn't a real one, which is more disordered and has many routes.", "lab_check": "This sort missed its lab check, of activation energies in metals. Differences between guests in one metal were off by 0.41 eV, or 148% of their measured size. Differences between metals' self-diffusion were off by 0.50 eV, or 54% of their measured size. Most guests' measurements are of the triple product, which includes segregation, and were compared with the route's top over the guest in the perfect crystal. The median of three of our higher-energy boundaries stood for a polycrystal. Each was taken in its easiest direction, though a real polycrystal needs the harder ones too.", "clean_boundary": {"method": "r²SCAN", "crystal": "bcc", "sigma": 5, "disorientation_deg": 36.87, "energy_J_m2": 2.856, "excess_volume_A": 0.3, "work_of_separation_J_m2": 5.21, "roomiest_hole_radius_A": 2.09, "roomiest_hole_radius_in_the_bulk_A": 1.77, "repeat_in_coincidence_cells": 4, "found_by": "A search of 7,752 trials on interatomic potentials, ranked by the learned PET-MAD, varied the grains' slide, the boundary's number of atoms and its repeat, at the crystal's composition. r²SCAN relaxed the lowest candidates, and this is the lowest of those that ended soundly, or the simplest that ties with it. Another form lies within 3% of its energy."}, "doubts": ["Some of these results are doubtful; see the notes after them."], "in_the_perfect_crystal": [{"defect": "S on a site", "searched": {"PET-MAD": {"starts": 5, "forms": 1}, "r²SCAN": {"forms": 1}}, "forms": [{"form": "A", "S": {"neighbours_A": {"W": [2.48, 2.48, 2.48, 2.49, 2.74]}, "next_atom_beyond_those_A": 3.05, "Voronoi_volume_A3": 15.7, "from_the_nearest_W_site_A": 0.49, "Bader_charge_e": -0.99}, "over_the_lowest_form_eV": {"r²SCAN": 0.0}}], "lowest_form_over_the_lowest_state_of_S_here_eV": {"r²SCAN": 0.0, "PBEsol": 0.0, "RPBE": 0.0}}, {"defect": "S in place of W, with one W vacancy", "not_calculated": "The learned potential put this defect's forms, and any routes that it found, over 1 eV above another's."}, {"defect": "S as an interstitial, or on a site beside an interstitial W atom", "searched": {"PET-MAD": {"starts": 42, "forms": 2, "paths": 66}, "r²SCAN": {"forms": 2, "paths": 2, "further_tops_looked_at": 5}}, "forms": [{"form": "A", "S": {"neighbours_A": {"W": [2.11, 2.12, 2.31, 2.31, 2.31, 2.31]}, "next_atom_beyond_those_A": 3.57, "Voronoi_volume_A3": 11.3, "from_the_nearest_W_site_A": 1.58, "Bader_charge_e": -1.39}, "over_the_lowest_form_eV": {"r²SCAN": 0.0}}, {"form": "B", "S": {"neighbours_A": {"W": [2.15, 2.16, 2.17, 2.17]}, "next_atom_beyond_those_A": 2.8, "Voronoi_volume_A3": 12.0, "from_the_nearest_W_site_A": 1.72, "Bader_charge_e": -1.25}, "over_the_lowest_form_eV": {"r²SCAN": 0.22}}], "lowest_form_over_the_lowest_state_of_S_here_eV": {"r²SCAN": 3.44, "PBEsol": 3.66, "RPBE": 3.41}, "main_hops": [{"hop": 1, "between_forms": ["A", "B"], "atoms_that_move_A": [["S", 0.79]], "S_at_the_top": {"neighbours_A": {"W": [2.15, 2.16, 2.17, 2.17]}, "next_atom_beyond_those_A": 2.8, "Voronoi_volume_A3": 12.0, "Bader_charge_e": -1.25}, "top": "Its higher end, as no barrier was found between the two.", "top_over_its_two_ends_eV": {"r²SCAN": [0.22, 0.0]}, "top_over_the_lowest_form_eV": {"r²SCAN": 0.22}}], "lowest_route_in_any_direction": {"hops_in_a_repeat": 4, "repeat_A": 3.17, "highest_hop": 1, "migration_barrier_eV": {"r²SCAN": 0.22, "PBEsol": 0.2, "RPBE": 0.16}}}], "at_the_boundary": [{"defect": "S on a site", "searched": {"PET-MAD": {"starts": 41, "forms": 27}, "r²SCAN": {"forms": 1}}, "forms": [{"form": "A", "S": {"height_A": 0.0, "neighbours_A": {"W": [2.37, 2.38, 2.42, 2.42, 2.56, 2.57]}, "next_atom_beyond_those_A": 3.22, "Voronoi_volume_A3": 15.1, "from_the_nearest_W_site_A": 0.78, "Bader_charge_e": -1.2}, "over_the_lowest_form_eV": {"r²SCAN": 0.0}}], "lowest_form_over_the_lowest_state_of_S_here_eV": {"r²SCAN": 0.0, "PBEsol": 0.0, "RPBE": 0.0}}, {"defect": "S in place of W, with one W vacancy", "searched": {"PET-MAD": {"starts": 296, "forms": 383, "paths": 434}, "r²SCAN": {"forms": 52, "paths": 32, "further_tops_looked_at": 24}}, "forms": [{"form": "A", "S": {"height_A": 0.27, "neighbours_A": {"W": [2.49, 2.58, 2.58, 2.62, 2.63, 2.63]}, "next_atom_beyond_those_A": 3.1, "Voronoi_volume_A3": 18.1, "from_the_nearest_W_site_A": 1.26, "Bader_charge_e": -1.03}, "emptiest_W_site_before_it_was_emptied": {"height_A": 0.32, "neighbours_A": {"W": [2.52, 2.58, 2.63, 2.66, 2.74, 2.78, 2.79, 2.94, 3.04]}, "next_atom_beyond_those_A": 3.29, "Voronoi_volume_A3": 16.1}, "nearest_atom_to_that_site_now_A": 1.64, "S_to_that_A": 1.64, "over_the_lowest_form_eV": {"r²SCAN": 0.0}}, {"form": "B", "S": {"height_A": 0.28, "neighbours_A": {"W": [2.49, 2.58, 2.58, 2.62, 2.63, 2.63]}, "next_atom_beyond_those_A": 3.1, "Voronoi_volume_A3": 18.1, "from_the_nearest_W_site_A": 0.64, "Bader_charge_e": -1.03}, "emptiest_W_site_before_it_was_emptied": {"height_A": 0.14, "neighbours_A": {"W": [2.54, 2.58, 2.62, 2.66, 2.75, 2.84, 2.86, 3.02, 3.05]}, "next_atom_beyond_those_A": 3.28, "Voronoi_volume_A3": 16.8}, "nearest_atom_to_that_site_now_A": 1.47, "S_to_that_A": 2.14, "host_atoms_well_off_their_sites": 2, "over_the_lowest_form_eV": {"r²SCAN": 0.01}}, {"form": "C", "S": {"height_A": 0.02, "neighbours_A": {"W": [2.41, 2.46, 2.46, 2.54, 2.57]}, "next_atom_beyond_those_A": 3.11, "Voronoi_volume_A3": 18.0, "from_the_nearest_W_site_A": 1.34, "Bader_charge_e": -1.09}, "emptiest_W_site_before_it_was_emptied": {"height_A": 0.32, "neighbours_A": {"W": [2.52, 2.58, 2.63, 2.66, 2.74, 2.78, 2.79, 2.94, 3.04]}, "next_atom_beyond_those_A": 3.29, "Voronoi_volume_A3": 16.1}, "nearest_atom_to_that_site_now_A": 1.67, "S_to_that_A": 4.08, "host_atoms_well_off_their_sites": 2, "over_the_lowest_form_eV": {"r²SCAN": 0.32}}, {"form": "D", "S": {"height_A": 0.41, "neighbours_A": {"W": [2.39, 2.46, 2.47, 2.48, 2.49]}, "next_atom_beyond_those_A": 3.07, "Voronoi_volume_A3": 16.8, "from_the_nearest_W_site_A": 1.34, "Bader_charge_e": -1.07}, "emptiest_W_site_before_it_was_emptied": {"height_A": 1.03, "neighbours_A": {"W": [2.62, 2.62, 2.67, 2.68, 2.74, 2.79, 2.85, 2.97, 3.1, 3.18, 3.21]}, "next_atom_beyond_those_A": 3.42, "Voronoi_volume_A3": 16.5}, "nearest_atom_to_that_site_now_A": 1.4, "S_to_that_A": 1.4, "host_atoms_well_off_their_sites": 1, "over_the_lowest_form_eV": {"r²SCAN": 0.54}}, {"form": "E", "S": {"height_A": 0.42, "neighbours_A": {"W": [2.39, 2.47, 2.47, 2.47, 2.48]}, "next_atom_beyond_those_A": 3.06, "Voronoi_volume_A3": 16.8, "from_the_nearest_W_site_A": 1.35, "Bader_charge_e": -1.07}, "emptiest_W_site_before_it_was_emptied": {"height_A": 1.05, "neighbours_A": {"W": [2.59, 2.66, 2.68, 2.68, 2.74, 2.75, 2.83, 3.07, 3.09, 3.15, 3.21, 3.28, 3.39]}, "next_atom_beyond_those_A": 4.16, "Voronoi_volume_A3": 16.4}, "nearest_atom_to_that_site_now_A": 1.44, "S_to_that_A": 1.44, "host_atoms_well_off_their_sites": 2, "over_the_lowest_form_eV": {"r²SCAN": 0.55}}, {"form": "F", "S": {"height_A": 0.04, "neighbours_A": {"W": [2.35, 2.38, 2.41, 2.41, 2.51, 2.55]}, "next_atom_beyond_those_A": 3.14, "Voronoi_volume_A3": 14.7, "from_the_nearest_W_site_A": 1.55, "Bader_charge_e": -1.27}, "emptiest_W_site_before_it_was_emptied": {"height_A": 1.05, "neighbours_A": {"W": [2.59, 2.66, 2.68, 2.68, 2.74, 2.75, 2.83, 3.07, 3.09, 3.15, 3.21, 3.28, 3.39]}, "next_atom_beyond_those_A": 4.16, "Voronoi_volume_A3": 16.4}, "nearest_atom_to_that_site_now_A": 2.43, "S_to_that_A": 3.57, "host_atoms_well_off_their_sites": 4, "over_the_lowest_form_eV": {"r²SCAN": 1.06}}, {"form": "G", "S": {"height_A": 0.32, "neighbours_A": {"W": [2.41, 2.42, 2.47, 2.47, 2.54]}, "next_atom_beyond_those_A": 3.4, "Voronoi_volume_A3": 17.9, "from_the_nearest_W_site_A": 1.26, "Bader_charge_e": -1.1}, "emptiest_W_site_before_it_was_emptied": {"height_A": 1.03, "neighbours_A": {"W": [2.62, 2.62, 2.67, 2.68, 2.74, 2.79, 2.85, 2.97, 3.1, 3.18, 3.21]}, "next_atom_beyond_those_A": 3.42, "Voronoi_volume_A3": 16.5}, "nearest_atom_to_that_site_now_A": 2.4, "S_to_that_A": 2.4, "over_the_lowest_form_eV": {"r²SCAN": 2.09}}, {"form": "H", "S": {"height_A": 0.6, "neighbours_A": {"W": [2.48, 2.53, 2.55, 2.57, 2.68, 2.75]}, "next_atom_beyond_those_A": 3.14, "Voronoi_volume_A3": 18.7, "from_the_nearest_W_site_A": 1.06, "Bader_charge_e": -1.04}, "emptiest_W_site_before_it_was_emptied": {"height_A": 1.06, "neighbours_A": {"W": [2.62, 2.65, 2.67, 2.68, 2.72, 2.83, 2.85, 3.04, 3.1, 3.12, 3.14, 3.18, 3.38]}, "next_atom_beyond_those_A": 4.21, "Voronoi_volume_A3": 16.3}, "nearest_atom_to_that_site_now_A": 2.0, "S_to_that_A": 2.0, "over_the_lowest_form_eV": {"r²SCAN": 2.34}}], "lowest_form_over_the_lowest_state_of_S_here_eV": {"r²SCAN": 1.2, "PBEsol": 1.2, "RPBE": 1.08}, "main_hops": [{"hop": 1, "between_forms": ["F", "E"], "atoms_that_move_A": [["S", 2.23], ["W", 0.93], ["W", 0.89], ["W", 0.81], ["W", 0.81], ["W", 0.81]], "S_at_the_top": {"height_A": 0.42, "neighbours_A": {"W": [2.4, 2.4, 2.5, 2.56, 2.57, 2.58, 2.82]}, "next_atom_beyond_those_A": 3.3, "Voronoi_volume_A3": 15.1, "Bader_charge_e": -1.21}, "top_over_its_two_ends_eV": {"r²SCAN": [0.54, 1.05]}, "top_over_the_lowest_form_eV": {"r²SCAN": 1.6}}, {"hop": 2, "between_forms": ["one that isn't listed", "one that isn't listed"], "atoms_that_move_A": [["W", 2.27]], "W_at_the_top": {"height_A": 0.02, "neighbours_A": {"W": [2.64, 2.65]}, "next_atom_beyond_those_A": 2.92, "Voronoi_volume_A3": 20.9, "Bader_charge_e": 0.23}, "top_over_the_lowest_form_eV": {"r²SCAN": 1.79}}, {"hop": 3, "between_forms": ["one that isn't listed", "one that isn't listed"], "atoms_that_move_A": [["W", 2.97], ["W", 0.82]], "W_at_the_top": {"height_A": 0.7, "neighbours_A": {"S": [2.45], "W": [2.53, 2.54, 2.72, 2.72, 3.07, 3.07]}, "next_atom_beyond_those_A": 3.52, "Voronoi_volume_A3": 18.9, "Bader_charge_e": 0.27}, "top_over_the_lowest_form_eV": {"r²SCAN": 1.81}}, {"hop": 4, "between_forms": ["one that isn't listed", "one that isn't listed"], "atoms_that_move_A": [["W", 2.92]], "W_at_the_top": {"height_A": 0.71, "neighbours_A": {"S": [2.45], "W": [2.54, 2.54, 2.71, 2.72, 3.06, 3.07]}, "next_atom_beyond_those_A": 3.53, "Voronoi_volume_A3": 18.9, "Bader_charge_e": 0.28}, "top_over_the_lowest_form_eV": {"r²SCAN": 1.83}}, {"hop": 5, "between_forms": ["C", "F"], "atoms_that_move_A": [["W", 2.94]], "W_at_the_top": {"height_A": 0.7, "neighbours_A": {"S": [2.45], "W": [2.54, 2.55, 2.71, 2.72, 3.07, 3.07]}, "next_atom_beyond_those_A": 3.53, "Voronoi_volume_A3": 18.9, "Bader_charge_e": 0.28}, "top_over_its_two_ends_eV": {"r²SCAN": [1.52, 0.78]}, "top_over_the_lowest_form_eV": {"r²SCAN": 1.84}}, {"hop": 6, "between_forms": ["D", "G"], "atoms_that_move_A": [["S", 3.31], ["W", 1.98]], "S_at_the_top": {"height_A": 0.09, "neighbours_A": {"W": [2.3, 2.34, 2.34, 2.38, 2.38]}, "next_atom_beyond_those_A": 3.61, "Voronoi_volume_A3": 16.8, "Bader_charge_e": -1.19}, "top_over_its_two_ends_eV": {"r²SCAN": [2.04, 0.49]}, "top_over_the_lowest_form_eV": {"r²SCAN": 2.58}}, {"hop": 7, "between_forms": ["D", "H"], "atoms_that_move_A": [["W", 2.4], ["W", 1.88], ["S", 0.96], ["W", 0.8]], "S_at_the_top": {"height_A": 0.45, "neighbours_A": {"W": [2.51, 2.53, 2.65, 2.69, 2.7, 2.72, 2.78]}, "next_atom_beyond_those_A": 3.45, "Voronoi_volume_A3": 18.1, "Bader_charge_e": -1.04}, "top_over_its_two_ends_eV": {"r²SCAN": [2.4, 0.6]}, "top_over_the_lowest_form_eV": {"r²SCAN": 2.94}}], "lowest_route_along_[001]": {"highest_hop": 5, "migration_barrier_eV": {"r²SCAN": 1.84, "PBEsol": 1.8, "RPBE": 1.7}}, "lowest_route_along_[1-20]": {"highest_hop": 7, "migration_barrier_eV": {"r²SCAN": 2.94, "PBEsol": 2.94, "RPBE": 2.76}}}, {"defect": "S as an interstitial, or on a site beside an interstitial W atom", "searched": {"PET-MAD": {"starts": 348, "forms": 124, "paths": 983}, "r²SCAN": {"forms": 31, "paths": 13, "further_tops_looked_at": 35}}, "forms": [{"form": "A", "S": {"height_A": 0.38, "neighbours_A": {"W": [2.31, 2.31, 2.32, 2.33, 2.41]}, "next_atom_beyond_those_A": 2.93, "Voronoi_volume_A3": 14.3, "from_the_nearest_W_site_A": 1.8, "Bader_charge_e": -1.21}, "over_the_lowest_form_eV": {"r²SCAN": 0.0}}, {"form": "B", "S": {"height_A": 0.38, "neighbours_A": {"W": [2.31, 2.31, 2.32, 2.33, 2.41]}, "next_atom_beyond_those_A": 2.9, "Voronoi_volume_A3": 14.3, "from_the_nearest_W_site_A": 1.77, "Bader_charge_e": -1.21}, "host_atoms_well_off_their_sites": 1, "over_the_lowest_form_eV": {"r²SCAN": 0.08}}, {"form": "C", "S": {"height_A": 0.08, "neighbours_A": {"W": [2.22, 2.32, 2.32, 2.39, 2.61, 2.64, 2.66]}, "next_atom_beyond_those_A": 3.47, "Voronoi_volume_A3": 13.6, "from_the_nearest_W_site_A": 1.69, "Bader_charge_e": -1.27}, "over_the_lowest_form_eV": {"r²SCAN": 0.59}}, {"form": "D", "S": {"height_A": 0.97, "neighbours_A": {"W": [2.39, 2.43, 2.44, 2.49, 2.5, 2.52, 2.55, 2.63, 3.02]}, "next_atom_beyond_those_A": 3.51, "Voronoi_volume_A3": 13.0, "from_the_nearest_W_site_A": 1.35, "Bader_charge_e": -1.28}, "host_atoms_well_off_their_sites": 5, "over_the_lowest_form_eV": {"r²SCAN": 0.93}}], "lowest_form_over_the_lowest_state_of_S_here_eV": {"r²SCAN": 0.9, "PBEsol": 0.88, "RPBE": 0.81}, "main_hops": [{"hop": 1, "between_forms": ["one that isn't listed", "A"], "atoms_that_move_A": [["S", 1.83]], "S_at_the_top": {"height_A": 0.04, "neighbours_A": {"W": [2.22, 2.28, 2.28, 2.39]}, "next_atom_beyond_those_A": 2.78, "Voronoi_volume_A3": 14.1, "Bader_charge_e": -1.23}, "top_over_the_lowest_form_eV": {"r²SCAN": 0.49}}, {"hop": 2, "between_forms": ["A", "B"], "atoms_that_move_A": [["S", 3.17], ["W", 1.03], ["W", 0.88]], "S_at_the_top": {"height_A": 0.01, "neighbours_A": {"W": [2.22, 2.26, 2.29, 2.39]}, "next_atom_beyond_those_A": 2.75, "Voronoi_volume_A3": 14.1, "Bader_charge_e": -1.23}, "top_over_its_two_ends_eV": {"r²SCAN": [0.57, 0.49]}, "top_over_the_lowest_form_eV": {"r²SCAN": 0.57}}, {"hop": 3, "between_forms": ["one that isn't listed", "one that isn't listed"], "atoms_that_move_A": [["S", 3.26]], "S_at_the_top": {"height_A": 0.0, "neighbours_A": {"W": [2.22, 2.26, 2.3, 2.39]}, "next_atom_beyond_those_A": 2.73, "Voronoi_volume_A3": 14.2, "Bader_charge_e": -1.22}, "top_over_the_lowest_form_eV": {"r²SCAN": 0.58}}, {"hop": 4, "between_forms": ["A", "one that isn't listed"], "atoms_that_move_A": [["S", 1.83]], "S_at_the_top": {"height_A": 0.07, "neighbours_A": {"W": [2.22, 2.24, 2.32, 2.35]}, "next_atom_beyond_those_A": 2.73, "Voronoi_volume_A3": 13.6, "Bader_charge_e": -1.25}, "top_over_the_lowest_form_eV": {"r²SCAN": 0.58}}, {"hop": 5, "between_forms": ["C", "D"], "atoms_that_move_A": [["S", 3.28], ["W", 1.19], ["W", 1.15], ["W", 0.91], ["W", 0.85], ["W", 0.83]], "S_at_the_top": {"height_A": 0.5, "neighbours_A": {"W": [2.19, 2.21, 2.28, 2.36]}, "next_atom_beyond_those_A": 2.92, "Voronoi_volume_A3": 14.2, "Bader_charge_e": -1.22}, "top_over_its_two_ends_eV": {"r²SCAN": [2.8, 2.46]}, "top_over_the_lowest_form_eV": {"r²SCAN": 3.39}}], "lowest_route_along_[001]": {"hops_in_a_repeat": 8, "repeat_A": {"[001]": 12.68, "[1-20]": 0.0}, "highest_hop": 4, "migration_barrier_eV": {"r²SCAN": 0.58, "PBEsol": 0.57, "RPBE": 0.6}}, "lowest_route_along_[1-20]": {"hops_in_a_repeat": 9, "repeat_A": {"[001]": 0.0, "[1-20]": 7.09}, "highest_hop": 5, "migration_barrier_eV": {"r²SCAN": 3.39, "PBEsol": 3.26, "RPBE": 3.02}}}], "result": {"in the perfect crystal": {"carried_in_r²SCAN_by": "S as an interstitial, or on a site beside an interstitial W atom", "activation_energy_eV": {"r²SCAN": 3.66, "PBEsol": 3.86, "RPBE": 3.57}}, "along [001]": {"carried_in_r²SCAN_by": "S as an interstitial, or on a site beside an interstitial W atom", "activation_energy_eV": {"r²SCAN": 1.48, "PBEsol": 1.45, "RPBE": 1.41}}, "along [1-20]": {"carried_in_r²SCAN_by": "S in place of W, with one W vacancy", "activation_energy_eV": {"r²SCAN": 4.14, "PBEsol": 4.13, "RPBE": 3.83}}, "segregation_energy_eV_negative_if_bound": {"r²SCAN": -3.61, "PBEsol": -3.15, "RPBE": -3.12}, "easiest_top_over_the_lowest_state_in_the_perfect_crystal_eV": {"r²SCAN": -2.13, "PBEsol": -1.7, "RPBE": -1.71}, "easiest_direction_less_the_perfect_crystal_eV": {"r²SCAN": -2.18, "PBEsol": -2.41, "RPBE": -2.15}, "agreement": "The methods agree on the sign. In r²SCAN, PBEsol and RPBE the activation energy is lower along the boundary. They span 0.26 eV, or 11% of the largest.", "with_the_segregation_energy_counted": {"about": "That difference plus the segregation energy is the change in the activation energy of the flux of S, while it's dilute and in equilibrium with the perfect crystal. A strongly bound one soon fills its sites, and then gains less.", "easiest_direction_less_the_perfect_crystal_eV": {"r²SCAN": -5.79, "PBEsol": -5.56, "RPBE": -5.28}, "agreement": "The methods agree on the sign. In r²SCAN, PBEsol and RPBE that flux has a lower activation energy along the boundary. They span 0.51 eV, or 9% of the largest."}, "log10_rates": {"about": "The common logarithm of (kT/h) exp(−E/kT), per second, with that activation energy as E. The prefactor is assumed, and entropies and correlation are left out, so it may be off by a few powers of ten.", "at_100_C": {"easiest direction": {"r²SCAN": -7.1, "PBEsol": -6.7, "RPBE": -6.2, "spread": 0.9}, "perfect crystal": {"r²SCAN": -36.5, "PBEsol": -39.2, "RPBE": -35.3, "spread": 3.9}}, "at_400_C": {"easiest direction": {"r²SCAN": 2.1, "PBEsol": 2.3, "RPBE": 2.6, "spread": 0.5}, "perfect crystal": {"r²SCAN": -14.3, "PBEsol": -15.8, "RPBE": -13.6, "spread": 2.2}}}}, "structures": {"of": "S as an interstitial, or on a site beside an interstitial W atom, at the boundary, relaxed in r²SCAN", "cell_A": [[12.676, 0.0, 0.0], [0.0, 7.0861, 0.0], [0.0, 0.0, 26.4684]], "boundary_at_z_A": 13.23, "symbols": "W W W W W W W W W W W W W W W W W W W W W W W W W W W W W W W W W W W W W W W W W W W W W W W W W W W W W W W W W W W W W W W W W W W W W W W W W W W W W W W W W W W W W W W W W W W W W W W W W W W W W W W W W W W W W W W W W W W W W W W W W W W W W W W W W W W W W W W W W W W W W W W W W W S", "lowest_form_A": [[3.17, 1.64, 0.0], [10.77, 1.75, 0.14], [0.67, 1.76, 0.32], [5.54, 4.14, 1.03], [8.75, 4.18, 1.05], [2.37, 4.17, 1.06], [11.91, 4.21, 1.06], [7.13, 6.47, 1.43], [4.02, 6.43, 1.46], [10.3, 6.39, 1.52], [0.83, 6.36, 1.56], [5.5, 6.36, 24.9], [8.72, 6.39, 24.95], [2.32, 6.43, 25.01], [11.88, 6.47, 25.04], [7.11, 4.21, 25.4], [3.97, 4.17, 25.41], [10.26, 4.18, 25.42], [0.79, 4.14, 25.44], [5.67, 1.76, 26.15], [8.24, 1.75, 26.32], [5.56, 1.43, 2.29], [8.79, 1.4, 2.38], [2.38, 1.39, 2.48], [11.91, 1.37, 2.51], [7.16, 3.53, 3.07], [3.96, 3.53, 3.09], [10.34, 3.53, 3.11], [0.8, 3.52, 3.13], [5.57, 5.69, 3.69], [8.74, 5.68, 3.72], [2.4, 5.67, 3.76], [11.91, 5.66, 3.77], [7.15, 0.68, 4.43], [3.99, 0.68, 4.46], [10.32, 0.68, 4.49], [0.81, 0.68, 4.52], [5.56, 2.82, 5.16], [8.74, 2.82, 5.18], [2.39, 2.82, 5.22], [11.91, 2.82, 5.24], [7.15, 4.94, 5.83], [3.98, 4.94, 5.86], [10.32, 4.94, 5.87], [0.81, 4.94, 5.9], [5.56, -0.03, 6.54], [8.74, -0.03, 6.56], [2.39, 7.06, 6.61], [11.91, 7.06, 6.63], [7.15, 2.08, 7.26], [3.97, 2.09, 7.3], [10.33, 2.09, 7.31], [0.81, 2.09, 7.34], [5.56, 4.21, 7.94], [8.74, 4.21, 7.96], [2.39, 4.22, 8.0], [11.91, 4.22, 8.02], [7.15, 6.34, 8.62], [3.96, 6.35, 8.68], [10.34, 6.35, 8.71], [0.81, 6.35, 8.76], [5.55, 1.36, 9.38], [8.74, 1.36, 9.39], [2.39, 1.36, 9.48], [11.91, 1.35, 9.51], [7.14, 3.48, 10.01], [3.99, 3.5, 10.09], [10.3, 3.5, 10.1], [0.81, 3.51, 10.12], [5.53, 5.65, 10.66], [8.75, 5.64, 10.69], [2.43, 5.63, 10.83], [11.89, 5.61, 10.91], [7.14, 0.68, 11.41], [3.92, 0.64, 11.68], [10.36, 0.62, 11.73], [0.79, 0.6, 11.79], [5.54, 2.78, 12.14], [8.72, 2.8, 12.15], [2.41, 2.94, 12.18], [11.87, 2.95, 12.19], [7.06, 4.89, 12.62], [4.47, 5.36, 13.13], [9.57, 5.42, 13.23], [1.96, 5.41, 13.4], [12.05, 5.39, 13.54], [7.14, 2.95, 14.34], [3.91, 2.96, 14.3], [10.33, 2.97, 14.31], [0.78, 2.94, 14.3], [5.41, 0.77, 14.9], [8.8, 0.78, 14.93], [2.35, 0.73, 14.78], [11.88, 0.76, 14.81], [7.11, 5.62, 15.6], [3.89, 5.72, 15.66], [10.31, 5.73, 15.73], [0.78, 5.74, 15.78], [5.51, 3.58, 16.37], [8.72, 3.59, 16.38], [2.33, 3.58, 16.38], [11.89, 3.6, 16.39], [7.11, 1.43, 17.04], [3.91, 1.44, 17.05], [10.31, 1.46, 17.07], [0.77, 1.45, 17.04], [5.53, 6.41, 17.73], [8.69, 6.42, 17.75], [2.35, 6.42, 17.78], [11.87, 6.42, 17.8], [7.11, 4.28, 18.45], [3.93, 4.29, 18.48], [10.29, 4.29, 18.5], [0.77, 4.28, 18.52], [5.52, 2.15, 19.15], [8.7, 2.15, 19.16], [2.35, 2.15, 19.17], [11.87, 2.15, 19.18], [7.11, 7.1, 19.84], [3.94, 7.11, 19.87], [10.28, 0.03, 19.9], [0.77, 0.03, 19.91], [5.52, 4.99, 20.58], [8.7, 5.0, 20.59], [2.35, 4.99, 20.61], [11.87, 4.99, 20.62], [7.11, 2.86, 21.23], [3.94, 2.86, 21.25], [10.28, 2.86, 21.28], [0.77, 2.86, 21.31], [5.52, 0.71, 21.96], [8.7, 0.72, 21.98], [2.34, 0.72, 22.0], [11.86, 0.72, 22.03], [7.11, 5.69, 22.7], [3.94, 5.7, 22.72], [10.28, 5.71, 22.74], [0.77, 5.72, 22.78], [5.54, 3.54, 23.34], [8.68, 3.55, 23.36], [2.37, 3.56, 23.38], [11.85, 3.56, 23.39], [7.11, 1.39, 23.96], [3.95, 1.4, 23.99], [10.22, 1.42, 24.08], [0.78, 1.45, 24.18], [7.12, -0.1, 13.61]], "top_of_the_easiest_route_A": [[3.17, 1.64, 0.0], [10.77, 1.75, 0.14], [0.67, 1.76, 0.32], [5.54, 4.14, 1.03], [8.75, 4.18, 1.05], [2.37, 4.17, 1.06], [11.91, 4.21, 1.06], [7.13, 6.47, 1.43], [4.02, 6.43, 1.46], [10.3, 6.39, 1.52], [0.83, 6.36, 1.56], [5.5, 6.36, 24.9], [8.72, 6.39, 24.95], [2.32, 6.43, 25.01], [11.88, 6.47, 25.04], [7.11, 4.21, 25.4], [3.97, 4.17, 25.41], [10.26, 4.18, 25.42], [0.79, 4.14, 25.44], [5.67, 1.76, 26.15], [8.24, 1.75, 26.32], [5.55, 1.44, 2.29], [8.78, 1.41, 2.39], [2.37, 1.39, 2.48], [11.89, 1.38, 2.51], [7.15, 3.54, 3.08], [3.95, 3.54, 3.09], [10.32, 3.54, 3.11], [0.78, 3.53, 3.13], [5.55, 5.7, 3.68], [8.72, 5.69, 3.72], [2.37, 5.68, 3.75], [11.88, 5.67, 3.78], [7.12, 0.7, 4.43], [3.96, 0.7, 4.46], [10.29, 0.69, 4.5], [0.78, 0.69, 4.52], [5.53, 2.84, 5.15], [8.71, 2.84, 5.19], [2.36, 2.83, 5.22], [11.87, 2.83, 5.25], [7.12, 4.96, 5.84], [3.94, 4.96, 5.85], [10.28, 4.96, 5.88], [0.77, 4.96, 5.9], [5.52, -0.0, 6.53], [8.7, -0.01, 6.57], [2.35, 7.08, 6.6], [11.86, 7.08, 6.64], [7.11, 2.12, 7.26], [3.92, 2.12, 7.28], [10.28, 2.11, 7.33], [0.76, 2.11, 7.34], [5.51, 4.25, 7.93], [8.69, 4.24, 7.98], [2.34, 4.24, 7.99], [11.85, 4.23, 8.04], [7.09, 6.38, 8.63], [3.9, 6.38, 8.67], [10.27, 6.36, 8.73], [0.75, 6.37, 8.76], [5.46, 1.42, 9.33], [8.68, 1.39, 9.4], [2.33, 1.39, 9.47], [11.84, 1.36, 9.53], [7.07, 3.54, 10.04], [3.93, 3.54, 10.07], [10.25, 3.51, 10.13], [0.76, 3.52, 10.13], [5.46, 5.7, 10.63], [8.65, 5.64, 10.73], [2.36, 5.67, 10.8], [11.83, 5.62, 10.94], [6.98, 0.76, 11.37], [3.88, 0.68, 11.67], [10.26, 0.62, 11.72], [0.74, 0.6, 11.78], [5.51, 2.86, 12.14], [8.67, 2.85, 12.15], [2.39, 2.94, 12.18], [11.86, 2.94, 12.2], [6.84, 5.08, 12.74], [4.31, 5.36, 13.04], [9.46, 5.17, 13.37], [1.83, 5.42, 13.36], [11.97, 5.36, 13.55], [7.17, 2.91, 14.32], [3.96, 2.93, 14.28], [10.38, 2.87, 14.35], [0.8, 2.92, 14.3], [5.61, 0.6, 14.72], [8.87, 0.76, 15.06], [2.44, 0.7, 14.76], [11.97, 0.71, 14.85], [7.19, 5.62, 15.58], [3.95, 5.67, 15.62], [10.39, 5.7, 15.78], [0.84, 5.7, 15.78], [5.58, 3.54, 16.34], [8.78, 3.56, 16.39], [2.4, 3.54, 16.37], [11.94, 3.56, 16.41], [7.16, 1.4, 17.02], [4.0, 1.39, 16.98], [10.38, 1.43, 17.13], [0.84, 1.41, 17.05], [5.59, 6.37, 17.7], [8.75, 6.39, 17.78], [2.42, 6.39, 17.76], [11.94, 6.39, 17.82], [7.16, 4.25, 18.45], [3.99, 4.25, 18.45], [10.34, 4.26, 18.52], [0.83, 4.25, 18.52], [5.56, 2.12, 19.13], [8.74, 2.13, 19.17], [2.4, 2.12, 19.16], [11.92, 2.13, 19.2], [7.15, 7.08, 19.84], [3.98, 7.09, 19.85], [10.33, 0.01, 19.92], [0.82, 0.01, 19.91], [5.56, 4.97, 20.57], [8.73, 4.97, 20.6], [2.4, 4.97, 20.6], [11.91, 4.97, 20.63], [7.14, 2.84, 21.23], [3.98, 2.84, 21.24], [10.31, 2.84, 21.29], [0.81, 2.84, 21.31], [5.55, 0.7, 21.95], [8.72, 0.7, 21.98], [2.38, 0.7, 22.0], [11.9, 0.71, 22.04], [7.13, 5.68, 22.7], [3.96, 5.68, 22.71], [10.3, 5.7, 22.75], [0.8, 5.7, 22.78], [5.55, 3.53, 23.34], [8.69, 3.54, 23.36], [2.39, 3.55, 23.37], [11.87, 3.55, 23.39], [7.12, 1.38, 23.96], [3.97, 1.4, 23.99], [10.24, 1.42, 24.08], [0.8, 1.44, 24.18], [8.04, -0.06, 13.16]]}, "notes_on_the_results": {"doubts": ["For S in place of W, with one W vacancy, at the boundary: its highest hop along [1-20] moves 4 atoms at once, by 6.0 Å in all, in a cell only 7.1 Å wide, so its barrier may depend on that width.", "For S as an interstitial, or on a site beside an interstitial W atom, at the boundary: its highest hop along [1-20] moves 6 atoms at once, by 8.2 Å in all, in a cell only 7.1 Å wide, so its barrier may depend on that width."]}, "run_times": ["search for forms and paths on the learned potential PET-MAD, 37 runs (127 to 147 atoms): 2 to 2,879 s each on 8 vCPUs (AMD EPYC, AMD EPYC 9755, Intel Xeon).", "search for forms and paths on the learned potential PET-MAD, 2 runs (145 to 147 atoms): 5,569 to 6,894 s each on 16 vCPUs (AMD EPYC).", "force constants on the learned potential PET-MAD, from which DFT's optimiser starts, 32 runs (145 to 147 atoms): 31 to 490 s each on 8 vCPUs (AMD EPYC, Intel Xeon).", "r²SCAN relaxations of forms, paths and saddles in the DFT code, 39 runs (145 to 147 atoms): 12 to 294 s each on one H100.", "r²SCAN single point, with a search for lower electronic states, in the DFT code, 29 runs (128 to 147 atoms): 27 to 50 s each on one H100.", "PBEsol stresses of the perfect crystal, for its lattice, in the DFT code (1 atoms): 4 s on 16 vCPUs (AMD EPYC).", "PBEsol single point, with a search for lower electronic states, in the DFT code, 13 runs (128 to 147 atoms): 13 to 35 s each on one H100.", "RPBE stresses of the perfect crystal, for its lattice, in the DFT code (1 atoms): 5 s on 16 vCPUs (AMD EPYC).", "RPBE single point, with a search for lower electronic states, in the DFT code, 13 runs (128 to 147 atoms): 14 to 21 s each on one H100.", "r²SCAN single point, with a search for lower electronic states, in the DFT code, 2 runs (128 to 146 atoms): 241 to 611 s each on 16 vCPUs (AMD EPYC, Intel Xeon).", "PBEsol single point, with a search for lower electronic states, in the DFT code, 2 runs (128 to 146 atoms): 88 to 849 s each on 16 vCPUs (AMD EPYC, Intel Xeon).", "RPBE single point, with a search for lower electronic states, in the DFT code, 2 runs (128 to 146 atoms): 81 to 449 s each on 16 vCPUs (AMD EPYC, Intel Xeon).", "r²SCAN relaxations of forms, paths and saddles in the DFT code, 7 runs (128 to 129 atoms): 189 to 2,178 s each on 8 vCPUs (AMD EPYC 9755)."]}